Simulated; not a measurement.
{"formula": "YInTe2", "space_group": "P2/m", "property": "band gap under pressure", "method": {"name": "r²SCAN+rVV10, from cells of slightly less and more volume with the shape and atoms relaxed, at 0 K", "program": "dft", "known_error": "In our tests of r²SCAN on nine mostly stiff crystals without moments, the gap's dE/d ln V was on average 1.0 eV from the measured one and its dE/dP 7 meV per GPa, though a soft crystal's error per GPa can be many times that."}, "notes": ["The slopes leave out spin–orbit coupling, which can change them.", "The remaining notes are on the crystal's structure and ground state.", "Without spin–orbit coupling, a narrow gap in r²SCAN+rVV10 of a compound of Sb, Te, Hg or Tl can be too wide as well as too narrow.", "With spin–orbit coupling a gap in r²SCAN+rVV10 is usually too narrow, so it needn't be nearer the real one than the gap without."], "structure": {"cell": {"a": 7.596, "b": 4.357, "c": 8.617, "beta": 105.24}, "sites": [["Y", "1a", 0, 0, 0], ["Y", "1e", 0.5, 0.5, 0], ["In", "2m", 0.2173, 0, 0.5352], ["Te", "2m", 0.3959, 0, 0.2127], ["Te", "2n", 0.1027, 0.5, 0.7862]], "relaxed_in": "r²SCAN+rVV10", "starting_structure": "a calculated one from the Alexandria database"}, "values": {"gap_slope_with_pressure_meV_per_GPa": -174, "gap_slope_with_log_volume_eV": 5.1, "least_direct_gap_slope_with_log_volume_eV": 2.37, "hydrostatic_bulk_modulus_GPa": 29.3}, "ground_state": {"method": "r²SCAN+rVV10", "program": "dft", "energy_above_hull_meV_per_atom": 51, "band_gap_eV": 0.81, "band_gap_with_spin_orbit_eV": 0.71, "magnetic_order": "none"}, "notes_on_the_results": {"notes": ["With 2% less and more volume (steps of 0.02 in ln V), and the shape and atoms relaxed, the pressure changes by +0.63 and −0.54 GPa, which is a bulk modulus of 29.3 GPa. Each 1% of volume changes a by 0.21%, b by 0.37% and c by 0.36%, and the angles too.", "The r²SCAN+rVV10 gap changes by −104 meV when squeezed and by +100 meV when stretched, so dE/d ln V is 5.10 eV and dE/dP is −174.2 meV per GPa.", "The least direct gap changes by −52 meV when squeezed and by +43 meV when stretched, so its dE/d ln V is 2.37 eV and its dE/dP is −81.1 meV per GPa.", "The remaining notes are on the crystal's structure and ground state.", "Another structure of this formula, one built by analogy with a form of TlYTe₂, in space group R-3m, lies 32 meV per atom below the crystal."]}, "run_times": {"this_property": ["r²SCAN+rVV10 relaxation in a fixed cell, 9 runs (8 atoms, 140 k-points): from 9 s (1 step) to 20 s (4 steps) on 16 vCPUs, summing to 2.1 min.", "r²SCAN+rVV10 single point with band energies, 3 runs (8 atoms, bands at 61 k-points): from 7 s to 17 s (both of those: 80 k-points) on 16 vCPUs, summing to 36 s.", "Together these used 44 vCPU-minutes."]}}